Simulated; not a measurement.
{"formula": "VWCoIr", "space_group": "Pmmm", "property": "magnetic ordering temperature, exchange couplings and magnons", "method": {"name": "r²SCAN linear response, with a classical Monte Carlo", "program": "The DFT code and UppASD 6.0.2"}, "notes": ["The spins are turned slightly, with all the electrons free to relax, and the energy is mapped on E = −Σ J e·e over pairs of unit vectors, so a positive J favours parallel spins.", "The model leaves out anisotropy, which can hold a collinear order against a small gain.", "The Curie–Weiss temperature is much rougher than an ordering temperature, and can have the wrong sign where couplings compete.", "A coupling's neighbours are the number of such pairs that an atom of its first site has, on average.", "The values leave out spin–orbit coupling.", "The remaining notes are on the crystal's structure and ground state.", "r²SCAN puts the magnetic metals Cr, Fe and Co too low in energy beside many of their compounds, so one that has been made can seem unstable, most of all where that element is among its competing phases.", "r²SCAN can give a metal moments that are too large, or that the real one lacks, and can choose the wrong order."], "caution": "Some of these results are doubtful; see the notes after them.", "values": {"neel_temperature_K": 167, "mean_field_temperature_K": 293, "curie_weiss_temperature_K": -120, "model_keeps_the_order": false, "magnon_bandwidth_meV": null, "mean_spins_with_what_they_induce_μB": {"Co": 0.62}, "chief_couplings": [{"pair": "Co–Co", "distance_Å": 3.72, "neighbours": 2, "spins": "parallel", "J_meV": 8.2}, {"pair": "Co–Co", "distance_Å": 3.74, "neighbours": 2, "spins": "opposed", "J_meV": -23.7}, {"pair": "Co–Co", "distance_Å": 3.84, "neighbours": 2, "spins": "parallel", "J_meV": 5.4}, {"pair": "Co–Co", "distance_Å": 5.35, "neighbours": 4, "spins": "parallel", "J_meV": -3.0}, {"pair": "Co–Co", "distance_Å": 6.52, "neighbours": 8, "spins": "opposed", "J_meV": -0.7}, {"pair": "Co–Co", "distance_Å": 7.48, "neighbours": 2, "spins": "parallel", "J_meV": 1.6}, {"pair": "Co–Co", "distance_Å": 10.69, "neighbours": 4, "spins": "parallel", "J_meV": -1.5}]}, "structure": {"cell": {"a": 3.716, "b": 3.739, "c": 3.844}, "sites": [["V", "1a", 0, 0, 0], ["W", "1d", 0.5, 0, 0.5], ["Co", "1g", 0, 0.5, 0.5], ["Ir", "1f", 0.5, 0.5, 0]], "relaxed_in": "r²SCAN", "starting_structure": "a calculated one from the Alexandria database"}, "ground_state": {"method": "r²SCAN", "program": "dft", "energy_above_hull_meV_per_atom": 117, "magnetic_order": "antiferromagnetic"}, "notes_on_the_results": {"notes": ["In this calculation it is a metal. The moment on Ir (0.16 μB) counts as induced, and not as a spin. Induced moments are by Hirshfeld's partitioning.", "All of one atom's couplings add up to: Co +75.1 meV. In such a sum each counts as positive where it favours this order. The model fades them out between 12 and 24 Å, and each sum is of the faded ones, though the chief couplings are given whole. In the model, parallel spins lie 53 meV per spin above this order, with the structure held.", "Cooled in UppASD, the model ends in a spiral or canted state, 0.25 meV per spin below this order. That gain is 0.7% of the cooled state's energy. In that state the Co–Co pairs at 3.72 Å that are parallel in this order have a mean cosine of +0.81, and the Co–Co pairs at 10.69 Å that are parallel in this order have a mean cosine of +0.31.", "In a classical Monte Carlo (UppASD) the cooled state orders at 167 K, against 293 K in mean field. That state isn't the collinear order that was calculated, but is nearly level with it and has no net moment either, so its temperatures are taken for the crystal's. Moments this small change their size as they turn, which the model leaves out, so the temperatures may be wrong by a factor of two or more.", "The response is on a k-mesh of 1,000 points, with a smearing of 0.1 eV.", "A metal's distant couplings converge slowly. In our test on 142 metals of up to 16 atoms, by the force theorem, a k-mesh 1.5 times as fine, with the couplings faded out by 36 Å, changed the mean-field temperature by a median 1%. It changed those stiffnesses and magnon speeds that we would give as values by a median 3%, and one in ten by over 14%, and it reversed the order's stability against small turns in 9 of the metals."]}, "run_times": {"this_property": ["r²SCAN single point (8 atoms, 144 k-points, spin-polarised, light settings): 8 s on 4 vCPUs (AMD EPYC).", "r²SCAN single point with exchange couplings (8 atoms, 1,000 k-points, spin-polarised): 15 min on 8 vCPUs (Intel Xeon).", "UppASD, classical Heisenberg Monte Carlo temperature scan with the model's ground state (2 spins and 1,068 couplings per cell, supercells of some thousands of spins): 10 min on 2 vCPUs (AMD EPYC).", "Together these used 2.4 vCPU-hours."]}}